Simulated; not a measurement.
{"formula": "C12H16Br2CuN4O4", "space_group": "P2_1/c", "property": "relaxed structure and formation energy", "method": {"name": "r²SCAN+rVV10", "program": "dft", "known_error": "On molecular and organic crystals with hydrogen in our tests, none with a Hubbard U, it put 14 formation energies 0.1 eV per atom below their measured enthalpies, and made volumes 5% too small, on average. Its competing phases and elements may have used any of our builds. Put on one zero, their energies agreed within 0.13 meV per atom in nine of ten, but about one magnetic run in fifty ended in another state."}, "notes": ["The hull is built from a list of measured and predicted phases of these elements, in the same method. Most of those were relaxed by a learned potential and then loosely by DFT, which in a few left the potential's cell as it was.", "In our tests the cohesive energies of 22 transition metals missed by 0.4 eV per atom on average, and a compound carries its elements' errors in proportion.", "The formation energy leaves out zero-point energy, which matters with so much hydrogen, and in our tests those of compounds rich in N–H bonds lay 0.06 to 0.19 eV per atom below their measured enthalpies.", "The cohesive energy is relative to free atoms, and not to free molecules.", "An organic compound can lie far above the hull and still keep, since its bonds change only over high barriers.", "The groups are judged by their atoms' distances, and leave out bonds to metals.", "A label such as N1 counts that element's sites, in the structure's order.", "The formation energy is relative to N₂ molecules, H₂ molecules, fcc Cu, graphite, O₂ molecules and solid Br₂.", "Our list of phases has no other structure of this formula, so none was compared.", "r²SCAN binds monovalent Cu in oxides too weakly against divalent Cu and the metal, by about 0.1 eV for each Cu atom in our test against measurement. So it makes Cu₂O unstable against CuO and Cu, though the real one is stable.", "Without a U, the gap in r²SCAN+rVV10 of a compound with moments on an open d shell can be several times too narrow.", "r²SCAN+rVV10 can choose the wrong magnetic order, or give one to a crystal that really has none."], "caution": "Some of these results are doubtful; see the notes after them.", "structure": {"cell": {"a": 6.249, "b": 10.203, "c": 13.649, "beta": 110.45}, "sites": [["N", "4e", 0.2098, 0.1364, 0.0773], ["N", "4e", 0.2612, 0.6412, 0.9996], ["H", "4e", 0.0172, 0.0079, 0.7888], ["H", "4e", 0.126, 0.1392, 0.8432], ["H", "4e", 0.1445, 0.0484, 0.6343], ["H", "4e", 0.2042, 0.5591, 0.9556], ["H", "4e", 0.2543, 0.7093, 0.2725], ["H", "4e", 0.4298, 0.6446, 0.0461], ["H", "4e", 0.4401, 0.5753, 0.7662], ["H", "4e", 0.5078, 0.0285, 0.1217], ["Cu", "2a", 0, 0, 0], ["C", "4e", 0.1084, 0.2477, 0.5784], ["C", "4e", 0.1372, 0.7518, 0.4893], ["C", "4e", 0.2286, 0.1414, 0.6342], ["C", "4e", 0.4332, 0.1225, 0.1283], ["C", "4e", 0.4354, 0.7245, 0.314], ["C", "4e", 0.4606, 0.1565, 0.6897], ["O", "4e", 0.1191, 0.0451, 0.8543], ["O", "4e", 0.2198, 0.6478, 0.537], ["Br", "4e", 0.1785, 0.13, 0.3496]], "relaxed_in": "r²SCAN+rVV10", "before_relaxation": {"source": "a measured one from the Crystallography Open Database", "space_group": "P2_1/c", "cell": {"a": 6.372, "b": 10.296, "c": 14.146, "beta": 112.29}, "sites": [["N", "4e", 0.209, 0.1366, 0.0782], ["N", "4e", 0.2634, 0.6485, 0.9974], ["H", "4e", 0.039, 0.023, 0.804], ["H", "4e", 0.075, 0.121, 0.843], ["H", "4e", 0.128, 0.07, 0.629], ["H", "4e", 0.215, 0.581, 0.963], ["H", "4e", 0.284, 0.714, 0.279], ["H", "4e", 0.39, 0.654, 0.034], ["H", "4e", 0.443, 0.59, 0.774], ["H", "4e", 0.491, 0.057, 0.125], ["Cu", "2a", 0, 0, 0], ["C", "4e", 0.1077, 0.249, 0.5784], ["C", "4e", 0.1394, 0.7482, 0.488], ["C", "4e", 0.2267, 0.1437, 0.6332], ["C", "4e", 0.432, 0.1255, 0.1303], ["C", "4e", 0.4399, 0.7262, 0.3133], ["C", "4e", 0.4573, 0.1576, 0.6883], ["O", "4e", 0.1047, 0.0492, 0.8566], ["O", "4e", 0.2204, 0.6451, 0.5349], ["Br", "4e", 0.1751, 0.126, 0.3512]]}}, "values": {"formation_energy_eV_per_atom": -0.362, "energy_above_hull_meV_per_atom": 173, "cohesive_energy_eV_per_atom": 4.66, "band_gap_eV": 1.75, "gap_is_direct": true, "least_direct_gap_eV": 1.75, "density_g_per_cm3": 2.05, "volume_Å3_per_atom": 10.45, "magnetic_order": "ferromagnetic", "kind_of_order_is_decided_in_this_method": false, "net_moment_μB_per_formula_unit": 1.0, "covalent_groups_of_non_metals_per_formula_unit": {"C6H6N2O": 2, "H2O": 2}, "dimensions_of_bonding": 0, "is_polar": false, "nearest_neighbours_Å": {"H–O": 0.97, "N–H": 1.02, "H–C": 1.08, "C–O": 1.26, "N–C": 1.32, "N–Cu": 1.95, "H–Br": 2.33}, "neighbours": {"N1": "2 C at 1.33 and 1.34 Å (120° apart) and 1 Cu at 1.95 Å", "N2": "2 H at 1.02 Å (118° apart) and 1 C at 1.32 Å", "H1 and H2": "1 O at 0.97 to 0.98 Å, facing 1 Br at 2.33 to 2.38 Å (O–H···Br 165 to 170°)", "H3, H5, H7 and H8": "1 C at 1.08 to 1.09 Å", "H4 and H6": "1 N at 1.02 Å, facing 1 Br at 2.37 to 2.38 Å (N–H···Br 163 to 174°)", "Cu": "2 N at 1.95 Å and 4 O (2 at 1.98 and 2 at 2.40 Å) [CuN₂O₄ octahedron, uneven bonds, angles 83 to 97°]", "C1": "1 N at 1.34 Å and 2 C at 1.39 and 1.49 Å", "C2": "1 O at 1.26 Å, 1 N at 1.32 Å (O–C–N 122°) and 1 C at 1.49 Å", "C3, C5 and C6": "1 H at 1.08 to 1.09 Å and 2 C at 1.39 Å (C–C–C 118 to 119°)", "C4": "1 H at 1.08 Å, 1 N at 1.33 Å and 1 C at 1.39 Å (N–C–C 121°)", "O1": "2 H at 0.97 and 0.98 Å (107° apart) and 1 Cu at 2.40 Å", "O2": "1 C at 1.26 Å and 1 Cu at 1.98 Å (C–O–Cu 113°)", "Br": "4 H (1 at 2.33, 1 at 2.37 and 2 at 2.38 Å)"}, "lowest_mixture_of_other_formulas": [{"formula": "NH4Br", "space_group": "P-43m", "share_of_atoms": 0.308, "formation_energy_eV_per_atom": -0.6, "structure_is_from": "the Materials Project"}, {"formula": "C", "share_of_atoms": 0.269}, {"formula": "NH4HCO3", "space_group": "Pccn", "share_of_atoms": 0.256, "formation_energy_eV_per_atom": -0.965, "structure_is_from": "the Materials Project"}, {"formula": "NH4CH2O2N", "space_group": "Ibam", "share_of_atoms": 0.141, "formation_energy_eV_per_atom": -0.731, "structure_is_from": "the Materials Project"}, {"formula": "Cu", "share_of_atoms": 0.026}], "energy_above_that_mixture_meV_per_atom": 173}, "measured": ["Measured at an unlisted temperature: a = 6.372 Å, b = 10.296 Å, c = 14.146 Å and β = 112.29° (Acta Crystallographica C, 1997; COD 2005999). The relaxed volume is 5.0% smaller. In the measured cell, the relaxed fractional coordinates put every atom but H within 0.12 Å of its measured place, and every H within 0.38 Å. A measured place of H is often rough, above all where it was found with X-rays, which hardly see H and put it too near the atom that it is bonded to."], "notes_on_the_results": {"notes": ["DFT reaches this structure both by itself and after a learned potential has taken the relaxation's first steps. No distortion of lower symmetry was looked for, except any that an order of spins or orbitals brings, so the crystal may be unstable against one.", "The lowest orders that were compared lie within 1 meV per magnetic atom of each other, so in this method the crystal would order only below about 10 K, if at all, unless other pairs of spins couple more strongly.", "Its volume ends 5% smaller than in the measured structure from which it began. The calculation leaves out thermal and zero-point expansion.", "The strongest bonds, judged by their lengths, form separate CuC₁₂O₄N₄H₁₆ groups and single Br atoms, and the shortest contact between those is H–Br at 2.33 Å. Between atoms other than H it is C–O at 3.22 Å.", "The magnetic order is undecided, since the lowest states are too close to rank with confidence.", "The band gap is direct, at the zone-boundary point k = (0.5, 0, 0). Both edges of the gap belong to the minority spin. The valence bands are as high at Γ, to within 0.01 eV. Here k is in the reciprocal axes of the conventional cell."]}, "run_times": {"relaxation_and_ground_state": ["The learned potential PET-MAD, first guess at the structure, which DFT may not use (78 atoms): 49 s on 4 vCPUs (AMD EPYC).", "r²SCAN+rVV10 single point, 10 runs: from 10 s (78 atoms, 8 k-points, light settings) to 33 s (156 atoms, 4 k-points, spin-polarised, light settings) on 16 vCPUs, summing to 3.4 min.", "r²SCAN+rVV10 relaxation, 4 runs (78 atoms, spin-polarised): from 56 s (12 k-points, 10 steps) to 79 s (48 k-points, 2 steps) on 16 vCPUs (Intel Xeon), summing to 4.7 min.", "r²SCAN+rVV10 single point with band energies, 2 runs (78 atoms, 48 k-points, spin-polarised): 71 s (bands at 21 k-points) and 2.2 min (bands at 62 k-points) on 16 vCPUs (Intel Xeon).", "Together these used 3.1 vCPU-hours."]}}